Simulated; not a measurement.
{"formula": "K3VO3S", "space_group": "P2_1/m", "property": "point defect", "of": {"defect": "O vacancy", "site": ["O", "4f", 0.0485, 0.5161, 0.2425]}, "method": {"name": "HSE06 supercell at one k-point, with the atoms held where r²SCAN left them after a search in PBEsol, and corrected for its size", "program": "VASP 6.6.1, with our DFT code for the band gap and the permittivities, and pydefect 0.10.1 for the correction", "known_error": "Seven anion vacancies' levels were 0.5 eV from measured ones on average."}, "notes": ["Charges from +2 to −2 were calculated, in a supercell of 64 atoms whose images lie 11.3 Å apart. There, at one mean-value k-point, away from Γ, VASP relaxed nine defect structures with PBEsol, and then, with r²SCAN, the best at each charge that the defect held. A relaxation stops, often at its first step in the second functional, once it is predicted to gain under 4 meV more in the first or 8 meV in the second, and that gain is counted. One that runs out of steps may have up to 50 meV left. The size correction (after Kumagai and Oba) uses a static permittivity of 5.9 to 7.6 by axis. Of two sites it is on the one that is lowest at a charge of +2, by 0.06 eV in PBEsol. Its other charges were started only there, and on another site its levels may differ.", "In such a compound of V, HSE06's gap may be too wide as well as too narrow, and the levels' depths err with it.", "The remaining notes are on the crystal's structure and ground state.", "In a chromate or an alkali metal's vanadate, the gap in r²SCAN can be too wide, as four were by 15 to 23% in our tests."], "values": {"host_band_gap_eV": 4.34, "stable_charges": [1, 0], "transition_levels": [{"charges": "+1/0", "above_valence_band_eV": 2.31, "below_conduction_band_eV": 2.03}]}, "structure": {"cell": {"a": 6.595, "b": 5.872, "c": 8.77, "beta": 103.12}, "sites": [["K", "2e", 0.1865, 0.25, 0.0313], ["K", "2e", 0.2551, 0.25, 0.4996], ["K", "2e", 0.7194, 0.25, 0.223], ["V", "2e", 0.8019, 0.25, 0.709], ["O", "2e", 0.6891, 0.25, 0.5157], ["O", "4f", 0.0485, 0.5161, 0.2425], ["S", "2e", 0.5556, 0.25, 0.8475]], "relaxed_in": "r²SCAN", "starting_structure": "a calculated one from the Materials Project"}, "ground_state": {"method": "r²SCAN", "program": "our DFT code", "energy_above_hull_meV_per_atom": 0, "magnetic_order": "none"}, "notes_on_the_results": {"notes": ["VASP then ran HSE06 on three of the defect's structures and on the perfect cell, with the atoms held. Those are the states that were stable in r²SCAN or might become so, and the hybrid hasn't tested any other charge. The valence-band top is the perfect cell's highest level, moved by r²SCAN's step from its k-point to the true top, and the gap of 4.3 eV is HSE06's by our DFT code.", "As the Fermi level rises through the gap, the defect's charge goes from +1 to 0. (+1/0) lies 2.31 eV above the valence-band top and 2.03 eV below the conduction-band bottom. No negative state was found to be stable in the gap.", "Counting from the valence-band top, the study from r²SCAN's energies, in the same gap, has (+1/0) at 2.31 eV.", "At a charge of +1, with one unpaired electron and 82% of the atoms' spin on one V, its nearest V (at first 1.69 Å away) moves about 0.2 Å outwards. At a charge of 0, its nearest V (at first 1.69 Å away) moves about 0.2 Å outwards."]}, "run_times": {"this_property": ["Our DFT code, r²SCAN single point (16 atoms, 36 k-points): 10 s on 4 vCPUs (Intel Xeon).", "Our DFT code, HSE06 single point with band energies (16 atoms, 18 k-points, bands at 3 k-points): 74 s on 16 vCPUs (AMD EPYC).", "Our DFT code, r²SCAN single point with band energies (16 atoms, 75 k-points, bands at 4 k-points): 15 s on 4 vCPUs (Intel Xeon).", "Our DFT code, r²SCAN DFPT Γ-point phonons, permittivity and Born charges with their ground state (16 atoms, 36 k-points, further k-points of its own for the field's response): 24 s on 16 vCPUs (AMD EPYC).", "pydefect, finite-size charge corrections, 13 runs: 2 to 4 s each on 4 vCPUs (AMD EPYC), summing to 38 s.", "Its runs, timed or not, include those on the perfect crystal, and the semilocal search for the defect's structures."]}}